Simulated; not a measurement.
{"formula": "C14H10Hg2S2", "space_group": "P-1", "property": "Bader charges", "method": {"name": "r²SCAN+rVV10, with Bader's analysis of an all-electron density by linearised augmented plane waves (LAPW), on the structure that was relaxed by PAW", "program": "dft", "known_error": "We give no figure for the error by LAPW, which is used since the crystal has a C–C bond under 1.3 Å. How the electrons of a short C–C bond, triple or double, are divided between its two carbons is sensitive to the method and the basis, so those carbons' own charges are less sure than an element's mean."}, "notes": ["Sites are numbered by element in the order of the structure's list, and are given only where an element's atoms differ by 0.05 e or more.", "A Bader charge is not an oxidation state: in a salt it's usually smaller, and in an alloy it also counts how the atoms share the space.", "Our own script averages the atoms' charges, and gives any maximum of the density on a bond between two like atoms of a non-metal or metalloid to those atoms.", "The values leave out spin–orbit coupling."], "caution": "The crystal's structure or ground state is in some doubt; see the notes after the results.", "values": {"mean_charges_e": {"Hg": 0.6, "C": -0.15, "H": 0.04, "S": 0.26}, "charges_of_unlike_sites_e": {"C1": -0.12, "C2": 0.01, "C3": -0.54, "C4": -0.21, "C5": 0.02, "C6": 0.0, "C7": 0.03, "C8": -0.18, "C9": -0.55, "C10": 0.0, "C11": -0.12, "C12": -0.19, "C13": -0.22, "C14": 0.0, "H1": 0.08, "H2": 0.0, "H3": 0.02, "H4": 0.01, "H5": 0.05, "H6": 0.08, "H7": 0.02, "H8": 0.02, "H9": 0.01, "H10": 0.06}, "mean_basin_volumes_Å3": {"Hg": 26.9, "C": 12.0, "H": 6.4, "S": 23.8}}, "structure": {"cell": {"a": 7.922, "b": 9.153, "c": 9.551, "alpha": 91.59, "beta": 90.12, "gamma": 74.33}, "sites": [["Hg", "2i", 0.0481, 0.2361, 0.3794], ["Hg", "2i", 0.3633, 0.9524, 0.1621], ["C", "2i", 0.0669, 0.7212, 0.0939], ["C", "2i", 0.0827, 0.7536, 0.2353], ["C", "2i", 0.0488, 0.1913, 0.0018], ["C", "2i", 0.1135, 0.5574, 0.68], ["C", "2i", 0.1561, 0.1119, 0.0797], ["C", "2i", 0.2065, 0.6391, 0.3037], ["C", "2i", 0.2026, 0.0401, 0.4598], ["C", "2i", 0.2877, 0.5177, 0.2162], ["C", "2i", 0.2866, 0.9423, 0.5369], ["C", "2i", 0.357, 0.8432, 0.7766], ["C", "2i", 0.378, 0.837, 0.6322], ["C", "2i", 0.4196, 0.3817, 0.2486], ["C", "2i", 0.4194, 0.2152, 0.7756], ["C", "2i", 0.4717, 0.7209, 0.843], ["H", "2i", -0.0051, 0.143, 0.7135], ["H", "2i", 0.1238, 0.4721, 0.5961], ["H", "2i", 0.0598, 0.5193, 0.7727], ["H", "2i", 0.2437, 0.5697, 0.7037], ["H", "2i", 0.2395, 0.6451, 0.4134], ["H", "2i", 0.2602, 0.9337, 0.8306], ["H", "2i", 0.3164, 0.233, 0.8548], ["H", "2i", 0.3713, 0.1793, 0.677], ["H", "2i", 0.4548, 0.321, 0.7613], ["H", "2i", 0.4748, 0.7053, 0.955], ["S", "2i", 0.2081, 0.5455, 0.0476], ["S", "2i", 0.4586, 0.3239, 0.4195]], "relaxed_in": "r²SCAN+rVV10", "starting_structure": "a measured one from the Crystallography Open Database"}, "ground_state": {"method": "r²SCAN+rVV10", "program": "dft", "energy_above_hull_meV_per_atom": 397, "magnetic_order": "none"}, "notes_on_the_results": {"notes": ["The remaining notes are on the crystal's structure and ground state.", "The crystal's relaxation moved far from the starting structure.", "Its volume ends 8% smaller and its cell's a ends 8% shorter than in the measured structure from which it began. The calculation leaves out thermal and zero-point expansion.", "In our tests on crystals of molecules, so narrow a gap in r²SCAN+rVV10 was typically 25 to 40% narrower than HSE06's, which may itself be too narrow."]}, "run_times": {"this_property": ["r²SCAN+rVV10 all-electron LAPW single point with Bader charges (56 atoms, 60 k-points): 13 min on 16 vCPUs (Intel Xeon)."]}}